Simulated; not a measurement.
{"formula": "VWRhPt", "space_group": "Pmmm", "property": "optical response and colour of a metal", "method": {"name": "r²SCAN", "program": "dft", "known_error": "In our tests on 21 metals, its reflectance near 633 nm missed the measured one by 4 percentage points in the median, but by 19 to 28 in copper, TiN and AuAl₂, and in an earlier test by 38 in VN."}, "notes": ["The spectrum is that of independent particles, without local fields or spin–orbit coupling. The free electrons' damping isn't calculated, but taken as 0.1 eV. The transitions between bands are smeared by 0.1 eV, and their lifetimes, which would smooth peaks and dips, are left out.", "A reflectance is a flat surface's at normal incidence, and the colour is that of its mirror reflection in daylight. They and ε are means over polarisations. The film is free-standing and has that mean ε, and the sunlight is AM1.5G. The sphere is far smaller than the wavelength, and a value for a range is a mean over photon energy. The dip is the lowest clear local minimum from 390 to 750 nm, and its place is only rough.", "The lowest plasmon is taken as the first energy at which ε₁ rises through zero with an ε₂ under 2, or under 5 if that zero is sharp."], "values": {"unscreened_plasma_energy_of_free_electrons_eV": 6.15, "least_unscreened_plasma_energy_over_polarisations_eV": 6.08, "polarisation_of_plasmon_and_onset": "none, as they are those of the mean ε", "lowest_plasmon_eV": null, "interband_onset_eV": null, "reflectance_percent": {"450 nm": 59, "550 nm": 65, "633 nm": 63, "650 nm": 63}, "permittivity_at_633_nm": {"ε1": 2.7, "ε2": 42}, "dip_in_reflectance": {"wavelength_nm": 410, "reflectance_percent": 57}, "interband_ε2": {"0.5 eV": 28, "0.75 eV": 22, "1 eV": 29, "1.25 eV": 39, "1.5 eV": 42, "2 eV": 41, "3 eV": 23, "5 eV": 11}, "colour_CIELAB": {"L*": 84, "a*": -1, "b*": 4, "C*": 4}, "sunlight_absorbed_by_an_opaque_piece_percent": 36, "daylight_through_a_10_nm_film_percent": 11, "width_of_hyperbolic_range_eV": 0.0, "absorption_of_a_small_sphere_in_water_um2_per_um3": {"400 to 700 nm": 9.1, "700 to 1350 nm": 3.5}, "mean_interband_ε2_from_800_to_2500_nm": 31}, "structure": {"cell": {"a": 3.798, "b": 3.85, "c": 3.91}, "sites": [["V", "1a", 0, 0, 0], ["W", "1f", 0.5, 0.5, 0], ["Rh", "1g", 0, 0.5, 0.5], ["Pt", "1d", 0.5, 0, 0.5]], "relaxed_in": "r²SCAN", "starting_structure": "a calculated one from the Alexandria database"}, "ground_state": {"method": "r²SCAN", "program": "dft", "energy_above_hull_meV_per_atom": 66, "magnetic_order": "none"}, "notes_on_the_results": {"notes": ["The free electrons' plasma energy is 6.15 eV (6.2 along a, 6.2 along b and 6.1 along c). The mean ε₁ first rises through zero at 0.93 eV, but with an ε₂ of 30 that is too damped to count as a plasmon. The mean ε has no plasmon up to 24 eV.", "Up to 8 eV, the mean ε₂ of the transitions between bands has a local peak of 42 at 1.5 eV. It is already over 1 at 0.3 eV, the lowest energy that is looked at, so no onset is given.", "At 633 nm, by axis, ε is 1.2 + 49i along a, 0.53 + 48i along b and 6.4 + 29i along c. Depending on the polarisation, it reflects 66% along a, 67% along b and 56% along c, a contrast of 10 points by the unrounded values.", "The absorption of a small sphere of it in water has no strong, clear peak between 0.5 and 5 eV, but rises to 47 μm² per μm³ by 5 eV. The sphere's plasmon needs ε₁ near −3.5 and a small ε₂.", "From 2.74 eV to 3.97 eV, ε₁ is negative for one polarisation and positive for another, and that is the widest of several such stretches. But to count as hyperbolic it has to be larger in size than ε₂ in both, and no such range is 0.05 eV wide. Within that stretch it comes nearest at 3.12 eV, where ε is −8.6 + 25i along a, −4.9 + 25i along b and 5.9 + 18i along c."]}, "run_times": {"this_property": ["r²SCAN single point with independent-particle optics (4 atoms, 1,024 k-points, 71 bands, k·p interpolation between the k-points): 70 s on 4 vCPUs (AMD EPYC)."]}}